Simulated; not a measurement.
{"formula": "Sr3BiP", "space_group": "Pm-3m", "property": "orbital make-up of the electronic states", "method": {"name": "r²SCAN+rVV10, with Löwdin's projections of the states", "program": "our DFT code", "known_error": "In our tests on 61 crystals, our DFT code and VASP agreed within 0.05 eV on a centre and 1 point on a share nine times in ten, but another choice of orbitals often changes a share by 10 to 60% of itself, and typically moves a centre by 0.1 eV, or by 0.3 for an early metal's d and 0.7 for a metal's p."}, "notes": ["Our DFT code projects the states on free atoms' orbitals, made orthogonal by Löwdin's method, and our own script averages over energy, so counts and shares are approximate.", "A shell's centre is the mean energy of the middle 80% of its filled states, over all its element's atoms, and its marks are the means around their 10% and 90% points. Its count includes its share of the bonds, so a formally empty shell has one too.", "Energies are from the valence-band top, and states are counted down to −17 eV. A shell may have gaps between its marks, so its centre is a mean and needn't be a level. Weight in a distant band can pull a mark far out, and the centre too.", "The shares of the highest filled and the lowest empty state are means over any states that are degenerate with them. Those within 0.3 eV can differ, since a flatter band nearby can outweigh that state.", "The empty d shell of Sr is projected on for the shares, and not for the counts.", "The d shell of Sr is wide enough to take in part of the neighbours' states, so its weight in the filled states can be too high.", "These states are calculated without spin–orbit coupling, which would split Bi 6p, and could mix or swap the make-up of the band edges.", "The remaining notes are on the crystal's structure and ground state.", "Without spin–orbit coupling, the gap in r²SCAN+rVV10 of a compound of Pb, Bi or Po can be far wider than the real one, as it is in PbTe and Bi₂Te₃.", "With spin–orbit coupling a gap in r²SCAN+rVV10 is usually too narrow, so it needn't be nearer the real one than the gap without."], "caution": "Some of these results are doubtful; see the notes after them.", "structure": {"cell": {"a": 5.73}, "sites": [["Sr", "3c", 0, 0.5, 0.5], ["Bi", "1a", 0, 0, 0], ["P", "1b", 0.5, 0.5, 0.5]], "relaxed_in": "r²SCAN+rVV10", "starting_structure": "a calculated one from the Materials Project"}, "values": {"filled_shells": {"Bi 6s": {"electrons_per_atom": 1.9, "centre_eV": -9.71, "lower_mark_eV": -9.8, "upper_mark_eV": -9.6}, "Bi 6p": {"electrons_per_atom": 4.8, "centre_eV": -1.13, "lower_mark_eV": -2.1, "upper_mark_eV": -0.7}, "P 3p": {"electrons_per_atom": 5.0, "centre_eV": -1.87, "lower_mark_eV": -2.7, "upper_mark_eV": -1.1}}, "shares_within_0.3_eV_of_the_valence_band_top_percent": {"Bi 6p": 57, "P 3p": 28, "Sr 4d": 13, "the rest": 2}, "shares_within_0.3_eV_of_the_conduction_band_bottom_percent": {"Sr 4d": 23, "Bi 6s": 17, "Bi 6p": 5, "P 3p": 3, "the rest": 52}, "shares_of_the_highest_filled_state_percent": {"Bi 6p": 65, "P 3p": 32, "the rest": 2}, "shares_of_the_lowest_empty_state_percent": {"Bi 6s": 21, "Sr 4d": 13, "the rest": 65}}, "ground_state": {"method": "r²SCAN+rVV10", "program": "our DFT code", "energy_above_hull_meV_per_atom": 116, "magnetic_order": "none"}, "notes_on_the_results": {"notes": ["At the conduction-band bottom the band is so light that few k-points lie near it, so the shares within 0.3 eV of it may be off by 10 points.", "The rest of the states lies in shells that aren't named, such as most elements' outer s, or in no orbital, as between the atoms. At the conduction-band bottom it is so large that the named shells are a poor description. Most metals' empty p shells aren't projected on, so their neighbours' counts and shares take in part of that weight.", "The remaining notes are on the crystal's structure and ground state.", "The crystal lies 116 meV per atom above another structure of this formula, one built by analogy with a form of Ca₃BiP, in space group Pnma."]}, "run_times": {"this_property": ["Our DFT code, r²SCAN+rVV10 single point with density of states, 2 runs (5 atoms, 5×5×5 k-mesh, 10×10×10 k-mesh for the density of states): 18 s each on 4 vCPUs (AMD EPYC).", "Of these, the runs added for the analysis of the shells (methods run: r²SCAN+rVV10) used 72 vCPU-seconds.", "Of these, the runs added for the analysis of the band edges (methods run: r²SCAN+rVV10) used 72 vCPU-seconds.", "A calculation may also rest on runs that weren't added for it."]}}